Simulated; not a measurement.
{"formula": "Co3Ni8", "space_group": "C2/m", "property": "Bader charges", "method": {"name": "r²SCAN, with Bader's analysis of the density", "program": "our DFT code", "known_error": "In our tests on over 100 crystals, our DFT code's and VASP's mean charges of an element differed by 0.01 e in the median, and by about 0.3 e at most, in perchlorates, where our DFT code's match a calculation with all the electrons."}, "notes": ["Sites are numbered by element in the order of the structure's list, and are given only where an element's atoms differ by 0.05 e or more.", "A Bader charge is not an oxidation state: in a salt it's usually smaller, and in an alloy it also counts how the atoms share the space.", "Our own script averages the atoms' charges, and gives any maximum of the density on a bond between two like atoms of a non-metal or metalloid to those atoms.", "Electrons between the atoms, as in an electride, count as an atom's unless the density has a maximum there.", "The remaining notes are on the crystal's structure and ground state.", "r²SCAN puts the magnetic metals Cr, Fe and Co too low in energy beside many of their compounds, so one that has been made can seem unstable, most of all where that element is among its competing phases.", "r²SCAN can give a metal moments that are too large, or that the real one lacks, and can choose the wrong order."], "values": {"mean_charges_e": {"Co": 0.17, "Ni": -0.06}, "charges_of_unlike_sites_e": {"Ni1": -0.03, "Ni2": -0.07, "Ni3": -0.12, "Ni4": -0.02}, "mean_basin_volumes_Å3": {"Co": 10.3, "Ni": 10.7}}, "structure": {"cell": {"a": 7.864, "b": 3.468, "c": 8.802, "beta": 104.37}, "sites": [["Co", "2a", 0, 0, 0], ["Co", "4i", 0.4572, 0, 0.1813], ["Ni", "4i", 0.0874, 0, 0.6361], ["Ni", "4i", 0.1833, 0, 0.2708], ["Ni", "4i", 0.2717, 0, 0.9096], ["Ni", "4i", 0.3621, 0, 0.5464]], "relaxed_in": "r²SCAN", "starting_structure": "a calculated one from the Alexandria database"}, "ground_state": {"method": "r²SCAN", "program": "our DFT code", "energy_above_hull_meV_per_atom": 10, "magnetic_order": "ferromagnetic"}, "run_times": {"this_property": ["Our DFT code, r²SCAN single point with Bader charges (11 atoms, 768 k-points, spin-polarised): 82 s on 16 vCPUs (AMD EPYC)."]}}